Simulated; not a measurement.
{"formula": "Ca2Y3Se6", "space_group": "C2/m", "property": "optical response and colour of a metal", "method": {"name": "r²SCAN+rVV10", "program": "dft", "known_error": "In our tests on 21 metals, its reflectance near 633 nm missed the measured one by 4 percentage points in the median, but by 19 to 28 in copper, TiN and AuAl₂, and in an earlier test by 38 in VN."}, "notes": ["The spectrum is that of independent particles, without local fields or spin–orbit coupling. The free electrons' damping isn't calculated, but taken as 0.1 eV. The transitions between bands are smeared by 0.1 eV, and their lifetimes, which would smooth peaks and dips, are left out.", "A reflectance is a flat surface's at normal incidence, and the colour is that of its mirror reflection in daylight. They and ε are means over polarisations. The film is free-standing and has that mean ε, and the sunlight is AM1.5G. The sphere is far smaller than the wavelength, and a value for a range is a mean over photon energy.", "The lowest plasmon is taken as the first energy at which ε₁ rises through zero with an ε₂ under 2, or under 5 if that zero is sharp. The strongest peak of energy loss can lie far higher."], "values": {"unscreened_plasma_energy_of_free_electrons_eV": 2.82, "least_unscreened_plasma_energy_over_polarisations_eV": 2.58, "polarisation_of_plasmon_and_onset": "in the direction in which the crystal conducts best", "lowest_plasmon_eV": 1.19, "interband_onset_eV": 3.09, "width_of_clear_window_above_plasmon_eV": 1.89, "reflectance_percent": {"450 nm": 21, "550 nm": 16, "633 nm": 14, "650 nm": 13}, "permittivity_at_633_nm": {"ε1": 4.7, "ε2": 0.28}, "interband_ε2": {"0.5 eV": 0.16, "0.75 eV": 0.05, "1 eV": 0.02, "1.25 eV": 0.02, "1.5 eV": 0.07, "2 eV": 0.2, "3 eV": 0.44, "5 eV": 5.7}, "colour_CIELAB": {"L*": 47, "a*": 0, "b*": -9, "C*": 9}, "sunlight_absorbed_by_an_opaque_piece_percent": 74, "daylight_through_a_10_nm_film_percent": 91, "width_of_hyperbolic_range_eV": 0.02, "absorption_of_a_small_sphere_in_water_um2_per_um3": {"400 to 700 nm": 0.96, "700 to 1350 nm": 11}, "mean_interband_ε2_from_800_to_2500_nm": 0.05}, "structure": {"cell": {"a": 7.057, "b": 12.215, "c": 7.166, "beta": 109.07}, "sites": [["Ca", "4g", 0, 0.1672, 0], ["Y", "2c", 0, 0, 0.5], ["Y", "4h", 0, 0.3348, 0.5], ["Se", "4i", 0.2516, 0, 0.2558], ["Se", "8j", 0.2466, 0.1671, 0.7422]], "relaxed_in": "r²SCAN+rVV10", "starting_structure": "a calculated one from the Alexandria database"}, "ground_state": {"method": "r²SCAN+rVV10", "program": "dft", "energy_above_hull_meV_per_atom": 3, "magnetic_order": "none"}, "notes_on_the_results": {"notes": ["The free electrons' plasma energy is 2.82 eV (3.0 at 6° from a, 2.9 along b and 2.6 nearly perpendicular to the ab plane). The plasmon is given for light polarised in the direction in which the crystal conducts best. With the transitions between bands, the lowest plasmon lies at 1.19 eV, where that polarisation's ε₁ rises through zero and ε₂, with the free electrons' part, is 0.52.", "Up to 8 eV, the mean ε₂ of the transitions between bands has local peaks of 6.4 at 3.6 eV and 8.8 at 6.4 eV. For light polarised in the direction in which the crystal conducts best, the ε₂ of the transitions between bands first reaches 1 at 3.09 eV. It stays under 1 from the plasmon up to 3.09 eV, which is a clear window of 1.89 eV.", "At 633 nm, depending on the polarisation, the reflectance runs from 13 to 15%, a contrast of 2 points.", "Between 0.5 and 5 eV, a small sphere of it in water absorbs with its most prominent peak at 0.96 eV, where its cross-section for each volume is 75 μm² per μm³ and ε is −3.5 + 0.97i for the polarisation that absorbs most. The sphere's plasmon needs ε₁ near −3.5 and a small ε₂.", "From 6.86 eV to 7.10 eV, ε₁ is negative for one polarisation and positive for another, and that is the widest of several such stretches. But to count as hyperbolic it has to be larger in size than ε₂ in both, and no such range is 0.05 eV wide. Within that stretch it comes nearest at 6.99 eV, where ε is −0.56 + 7.6i along b and 0.65 + 8.0i along c."]}, "run_times": {"this_property": ["r²SCAN+rVV10 single point with independent-particle optics (11 atoms, 6×6×6 k-mesh, 183 bands, k·p interpolation between the k-points): 73 s on 16 vCPUs (AMD EPYC)."]}}